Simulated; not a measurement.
{"formula": "Rb5GeP3", "space_group": "Pnma", "property": "band gap", "method": {"name": "HSE06, without phonons or spin–orbit coupling, but for the values that name the coupling", "program": "dft", "known_error": "In our tests on 150 semiconductors to which it gave 1 to 4 eV, HSE06 missed the measured gap by 0.3 eV on average, and was up to about 1 eV too narrow in ionic ones."}, "notes": ["HSE06's band edges were sought on its k-mesh, at points where the ground state's bands lie at or near their edges, and where its own levels pointed to a narrower gap. So a place that symmetry doesn't fix is usually taken from those bands, and is only rough.", "Coordinates of k are in the reciprocal axes of the conventional cell."], "values": {"band_gap_eV": 1.46, "gap_type": "indirect", "valence_top_at": "near k = (0.33, 0, 0)", "conduction_bottom_at": "zone-boundary point k = (0, 0.5, 0)", "least_direct_gap_eV": 1.64, "least_direct_gap_at": "Γ", "band_gap_with_spin_orbit_eV": 1.46}, "structure": {"cell": {"a": 13.851, "b": 5.534, "c": 15.164}, "sites": [["Rb", "4c", 0.0539, 0.25, 0.1529], ["Rb", "4c", 0.066, 0.25, 0.4459], ["Rb", "4c", 0.1167, 0.25, 0.6828], ["Rb", "4c", 0.2807, 0.25, 0.287], ["Rb", "4c", 0.3553, 0.25, 0.5455], ["Ge", "4c", 0.2614, 0.25, 0.9261], ["P", "4c", 0.1, 0.25, 0.9057], ["P", "4c", 0.3135, 0.25, 0.0672], ["P", "4c", 0.3665, 0.25, 0.8107]], "relaxed_in": "r²SCAN+rVV10", "starting_structure": "a measured one from the Crystallography Open Database"}, "ground_state": {"method": "r²SCAN+rVV10", "program": "dft", "energy_above_hull_meV_per_atom": 0, "band_gap_eV": 0.98, "magnetic_order": "none"}, "notes_on_the_results": {"notes": ["Spin–orbit coupling doesn't change the gap in r²SCAN on this structure, and so is taken not to change HSE06's."]}, "run_times": {"this_property": ["HSE06 single point with band energies (36 atoms, 4 k-points, bands at 8 k-points): 49 s on 32 vCPUs (AMD EPYC).", "r²SCAN single point (36 atoms, 8 k-points): 27 s on 4 vCPUs (AMD EPYC).", "r²SCAN single point (36 atoms, 40 k-points): 22 s on 16 vCPUs (AMD EPYC).", "r²SCAN single point with band energies, 2 runs (36 atoms, 8 k-points): 28 s (bands at 36 k-points) and 33 s (bands at 37 k-points) on 16 vCPUs (AMD EPYC).", "r²SCAN+SOC single point with band energies (36 atoms, 8 k-points, with a search for the band edges over many further k-points): 53 s on 16 vCPUs (AMD EPYC).", "Together these used 64 vCPU-minutes.", "Of these, the runs added for a study of the band edges with spin–orbit coupling (methods run: r²SCAN, r²SCAN+SOC) used 38 vCPU-minutes.", "A calculation may also rest on runs that weren't added for it."]}}